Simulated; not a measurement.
{"formula": "SrAgZn2In", "space_group": "Imm2", "property": "electric field gradients and quadrupole couplings", "method": {"name": "r²SCAN", "program": "dft", "known_error": "In our tests on 74 crystals, 83 quadrupole couplings of various elements lay typically 10% from the measured ones, and within 25% four times in five, though small ones can be far off."}, "notes": ["The gradients are for atoms at rest. Vzz is the tensor's principal value of largest size. A coupling is the size of eQVzz/h, for the isotope's tabulated quadrupole moment Q (Stone, IAEA, INDC(NDS)-0833, 2021). A site's number counts its element's sites in the structure's order.", "Spin–orbit coupling is left out, which can move the gradients at and beside In. In our tests it moved some heavy elements' by next to nothing, and Bi's in Bi₂Se₃ by over half."], "caution": "Some of these results are doubtful; see the notes after them.", "values": {"sites": {"Sr": {"Vzz_1e21_V_per_m2": 2.64, "asymmetry": 0.37, "isotope": "87Sr", "quadrupole_coupling_size_MHz": 19.5, "highest_NQR_line_MHz": 3.21}, "Ag": {"Vzz_1e21_V_per_m2": 4.52, "asymmetry": 0.81}, "Zn1": {"Vzz_1e21_V_per_m2": 1.21, "asymmetry": 0.81, "isotope": "67Zn", "quadrupole_coupling_size_MHz": 3.58, "highest_NQR_line_MHz": 0.976}, "Zn2": {"Vzz_1e21_V_per_m2": 0.82, "asymmetry": 0.6, "isotope": "67Zn", "quadrupole_coupling_size_MHz": 2.43, "highest_NQR_line_MHz": 0.687}, "In": {"Vzz_1e21_V_per_m2": -6.08, "asymmetry": 0.47, "Vzz_axis": "along c", "isotope": "115In", "quadrupole_coupling_size_MHz": 113, "highest_NQR_line_MHz": 18.6}}}, "structure": {"cell": {"a": 4.431, "b": 4.397, "c": 11.639}, "sites": [["Sr", "2a", 0, 0, 0], ["Ag", "2a", 0, 0, 0.389], ["Zn", "2a", 0, 0, 0.6132], ["Zn", "2b", 0, 0.5, 0.2413], ["In", "2b", 0, 0.5, 0.7474]], "relaxed_in": "r²SCAN", "starting_structure": "a calculated one from the Alexandria database"}, "ground_state": {"method": "r²SCAN", "program": "dft", "energy_above_hull_meV_per_atom": 71, "magnetic_order": "none"}, "notes_on_the_results": {"notes": ["By Löwdin's projections, In's p orbital along the axis of Vzz holds 1.01 electrons, and the two across it 0.97 each on average. These counts move charge from anions to cations, so they compare only between sites with like neighbours, and to about 0.03 electron. In our tests an imbalance of under 0.2 electron followed the gradient poorly.", "At Sr, Ag, Zn1 and Zn2, a coarser mesh of k-points may change the gradient by up to a quarter, or by 0.04 × 10²¹ V/m² where it is small.", "Where the asymmetry is near 1, Vzz's sign and axis say little."]}, "run_times": {"this_property": ["r²SCAN single point with electric field gradients (5 atoms, 3,840 k-points): 26 s on 16 vCPUs (AMD EPYC).", "r²SCAN single point with electric field gradients (5 atoms, 1,600 k-points): 46 s on 4 vCPUs (AMD EPYC).", "r²SCAN single point (5 atoms, 864 k-points): 38 s on 4 vCPUs (AMD EPYC).", "Together these used 13 vCPU-minutes."]}}